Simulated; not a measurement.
{"formula": "Cu2CdGeS4", "space_group": "Pmn2_1", "property": "relaxed structure and ground state", "method": {"name": "SCAN", "program": "VASP 6.6.1", "in_general": "The crystal is relaxed with density functional theory in VASP, a plane-wave PAW code, using SCAN, a meta-GGA functional, with spin. DFT starts from a learned potential's guess (PET-MAD or PET-OMat) where that lies near the starting structure, and from the starting structure too where the guess goes far. A few collinear magnetic orders are tried wherever a moment survives, and the relaxation keeps the starting symmetry unless such an order lowers it. All this is at 0 K, for perfectly ordered crystals, without zero-point energy, spin–orbit coupling, a Hubbard U or long-range dispersion forces. VASP gives the energies, forces and stresses, and our own optimiser moves the atoms and the cell, with the stress corrected for the finite cutoff."}, "values": {"volume_Å3_per_atom": 19.69, "density_g_per_cm3": 4.64, "formation_energy_eV_per_atom": -0.504, "band_gap_eV": 0.69, "least_direct_gap_eV": 0.69, "magnetic_order": "none"}, "structure": {"cell": {"a": 7.681, "b": 6.529, "c": 6.281}, "sites": [["Cu", "4b", 0.2498, 0.171, 0], ["Cd", "2a", 0, 0.3413, 0.5002], ["Ge", "2a", 0, 0.6767, 0.9967], ["S", "2a", 0, 0.3425, 0.904], ["S", "2a", 0, 0.7036, 0.3551], ["S", "4b", 0.2311, 0.8452, 0.8629]], "relaxed_in": "SCAN", "starting_structure": "a measured one from the Crystallography Open Database", "before_relaxation": {"space_group": "Pmn2_1", "cell": {"a": 7.692, "b": 6.555, "c": 6.299}, "sites": [["Cu", "4b", 0.248, 0.176, 0], ["Cd", "2a", 0, 0.348, 0.495], ["Ge", "2a", 0, 0.679, 0.99], ["S", "2a", 0, 0.351, 0.894], ["S", "2a", 0, 0.699, 0.338], ["S", "4b", 0.226, 0.844, 0.859]]}}, "measured": ["Measured at an unlisted temperature: a = 7.692 Å, b = 6.555 Å and c = 6.299 Å (Parthé et al., Acta Crystallographica B 25, 1164, 1969; COD 2107119). The relaxed volume is 0.8% smaller. In the measured cell, the relaxed fractional coordinates put every atom within 0.08 Å of its measured place."], "notes_on_the_results": {"notes": ["Relaxed Cu₂CdGeS₄: space group Pmn2_1, 16 atoms in the primitive cell, 19.69 Å³ per atom, 4.64 g/cm³", "Neighbours: Cu has 4 S (1 at 2.28, 1 at 2.29 and 2 at 2.30 Å) [CuS₄ tetrahedron, angles 104 to 115°]. Cd has 4 S (1 at 2.53, 1 at 2.54 and 2 at 2.55 Å) [CdS₄ tetrahedron]. Ge has 4 S (2 at 2.25 and 2 at 2.26 Å) [GeS₄ tetrahedron, angles 104 to 112°]. S1 has 1 Ge at 2.26 Å, 2 Cu at 2.30 Å and 1 Cd at 2.54 Å. S2 has 1 Ge at 2.26 Å, 2 Cu at 2.28 Å and 1 Cd at 2.53 Å. S3 has 1 Ge at 2.25 Å, 2 Cu at 2.29 and 2.30 Å and 1 Cd at 2.55 Å. The shortest Cu–Cd distance is 3.72 Å, Cu–Ge 3.75 Å, Cd–Ge 3.81 Å and Cu–Cu 3.84 Å.", "Formation energy: −0.504 eV per atom, from fcc Cu (space group Fm-3m), hcp Cd (space group P6_3/mmc), Ge (space group Fd-3m) and orthorhombic S₈ (space group Fddd).", "Magnetism: no moments survive from a start with parallel spins.", "Band gap (SCAN): 0.69 eV, direct, at Γ."]}, "run_times": {"this_calculation": ["VASP, SCAN single point (16 atoms, 3×3×3 k-mesh, spin-polarised, light settings): 5.1 min on 4 vCPUs (Intel Xeon).", "VASP, SCAN single point, 2 runs (16 atoms): 3.7 min (72 k-points) and 3.9 min (64 k-points) on 16 vCPUs (AMD EPYC).", "The learned potential PET-OMat, finite-difference Hessian to precondition DFT's relaxation (16 atoms): 8 s on 4 vCPUs (Intel Xeon).", "VASP, SCAN relaxation (16 atoms, 36 k-points, 3 steps): 7.4 min on 16 vCPUs (AMD EPYC).", "VASP, SCAN single point with band energies (16 atoms, 72 k-points, bands at 99 k-points): 14 min on 16 vCPUs (AMD EPYC).", "Together these used 8.0 vCPU-hours."]}}